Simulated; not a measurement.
{"material": "amorphous Al₀.₉Zn₀.₁O₁.₄₅ on monolayer WS₂", "family": "amorphous insulators on monolayer channels", "design": {"channel": "WS2", "host": "Al", "guest": "Zn", "share": 0.1, "nitrogen": 0}, "what": "one periodic stack of amorphous Al₀.₉Zn₀.₁O₁.₄₅ and monolayer WS₂, with two interfaces", "formula": "Al50W12Zn6H8O85S24", "method": "A stack is periodic, with one perfect trigonal prismatic sheet of 12 formula units between the two faces of a film of the insulator. The film was melted and quenched alone by the learned potential PET-MAD, with every mass set to 25 u, and four hydrogens on each face, which extra anions balance (two H₂O in an oxide). Restraints kept it within 21 Å, the anions apart, and each hydrogen on an anion near its face. That potential, with D3's dispersion, laid the sheet on the film and set the stack's height. Then r²SCAN+rVV10 relaxed its atoms for up to about eight steps at Γ, and r²SCAN at one other k-point lined up the sheet and the film's middle by the potentials at their atoms. The insulator's edges are medians over 6 cells of the glass alone, which PET-MAD quenched and r²SCAN relaxed. They are from PBE0 with 1/ε∞ of exact exchange, in one snapshot of PET-MAD's zero-point and 300 K vibrations. The sheet is cut from the 2H crystal, as r²SCAN+rVV10 relaxes that. Its edges are the free sheet's in HSE06, each moved as spin–orbit coupling moves r²SCAN's. The code is our DFT code, but for the crystal, the spin–orbit shifts and the glass's ε∞, which are VASP's.", "check_against_measurements": {"summary": "This method failed its check, against 20 barriers for holes by photoemission on MoS₂ and WS₂ of one or more layers. A change of insulator was 1.31 eV off (root mean square), where 0.5 was allowed and predicting no change gives 1.28. The values were 1.0 eV off, and the worst, one each of TiO₂ and ZnO, 2.5 eV. Three changes of channel on silica were 0.95 eV off, against 0.57. Six conduction edges by internal photoemission were from 0.4 eV too low to 1.4 eV too high. These figures are from before hydrogen was tethered to the anions in the melt. The channel's gap, which the barrier for electrons subtracts, is unchecked, as are the density, the permittivity and the bonds.", "properties": {}}, "caveats": ["The barriers rest on the dipoles of the film's faces, which the potential and the assumed amount of hydrogen set, and the standard errors leave that out. The potential feels no long-range field, and nothing keeps a film unpolarised. So a stack's barriers are for the film's middle, between faces whose own can differ by 2 eV. An insulator that is grown on a sheet may meet it quite differently, and its screening of the sheet's gap isn't included.", "A stack has a gap if r²SCAN gives it over 0.3 eV at its one k-point. The others are averaged in, and the mean is unsound if they are the majority.", "By our own rule, a cell is partly crystallised if its cations' strongest Bragg peak is over half a perfect crystal's. Glassy ones have 0.15 to 0.4 of it, and some lie between.", "The hybrid's gaps of these glasses can miss those of real films by about 2 eV either way. Silica's is 9.9 eV against a measured 8.9 (Afanas'ev and Stesmans, 2000).", "The quick quench leaves defects in some films, such as molecules of water, or silicon with under four anions."], "against_photoemission": "This very pair wasn't compared. In the check's Al₂O₃ on monolayer WS₂, the barrier for holes is 0.32 eV above one group's measured value. This design may miss by another amount.", "this_stack": {"electron_barrier_ev": 2.548, "hole_barrier_ev": 2.182, "r2scan_gap_at_one_k_point_ev": 2.475}, "mean_of_all_stacks": {"electron_barrier_ev": 1.627, "hole_barrier_ev": 3.103, "percent_with_a_gap": 100.0}, "partly_crystallised": false, "strongest_bragg_peak_of_the_cations": 0.2, "closest_pair_across_without_hydrogen": {"atoms": "S–O", "angstrom": 2.98}, "hydrogens_on_no_anion": 0, "quench_ps": 14.4, "structure_from_learned_potential": {"lattice_angstrom": [[10.97, 0.0, 0.0], [-5.485, 9.5, 0.0], [0.0, 0.0, 28.199]], "sites_fractional": [["W", 0.1643, 0.6703, 0.0541], ["S", 0.8303, 0.3362, 0.9991], ["S", 0.8312, 0.3372, 0.1099], ["W", 0.3308, 0.0034, 0.0545], ["S", 0.9973, 0.6697, 0.9987], ["S", 0.9978, 0.6705, 0.1096], ["W", 0.164, 0.1702, 0.0543], ["S", 0.8309, 0.8368, 0.9989], ["S", 0.8307, 0.836, 0.1097], ["W", 0.3305, 0.5031, 0.0539], ["S", 0.9974, 0.1703, 0.999], ["S", 0.9981, 0.1709, 0.1098], ["W", 0.4969, 0.837, 0.0542], ["S", 0.1642, 0.5035, 0.9987], ["S", 0.1651, 0.5042, 0.1095], ["W", 0.4972, 0.3367, 0.0549], ["S", 0.1648, 0.0037, 0.9988], ["S", 0.1639, 0.0035, 0.1096], ["W", 0.665, 0.67, 0.054], ["S", 0.3314, 0.3366, 0.999], ["S", 0.3303, 0.3375, 0.1098], ["W", 0.832, 0.0035, 0.0547], ["S", 0.4979, 0.67, 0.9988], ["S", 0.4981, 0.6711, 0.1085], ["W", 0.6644, 0.1705, 0.0548], ["S", 0.3312, 0.8377, 0.9988], ["S", 0.3307, 0.8368, 0.1097], ["W", 0.831, 0.5034, 0.0544], ["S", 0.4974, 0.1703, 0.9999], ["S", 0.4973, 0.1698, 0.1103], ["W", 0.9975, 0.8365, 0.0541], ["S", 0.6637, 0.5023, 0.9991], ["S", 0.6645, 0.5043, 0.1098], ["W", 0.9976, 0.337, 0.0543], ["S", 0.6654, 0.0035, 1.0], ["S", 0.6641, 0.0033, 0.1098], ["O", 0.94, 0.1489, 0.485], ["Al", 0.1051, 0.9617, 0.5788], ["O", 0.4043, 0.3434, 0.5652], ["O", 0.3649, 0.5279, 0.3013], ["Al", 0.9419, 0.1729, 0.3268], ["O", 0.4172, 0.7735, 0.2587], ["O", 0.844, 0.0185, 0.2841], ["O", 0.5326, 0.6814, 0.702], ["Al", 0.3713, 0.694, 0.6006], ["O", 0.3064, 0.2133, 0.8113], ["O", 0.4992, 0.4127, 0.3384], ["O", 0.7945, 0.3005, 0.838], ["O", 0.1801, 0.8666, 0.3801], ["Al", 0.8482, 0.0727, 0.4305], ["O", 0.6139, 0.4245, 0.8383], ["O", 0.1529, 0.0936, 0.6257], ["Al", 0.9935, 0.3243, 0.4701], ["Al", 0.8465, 0.4022, 0.5575], ["O", 0.7346, 0.4077, 0.6852], ["Al", 0.3519, 0.9538, 0.6263], ["O", 0.2724, 0.6642, 0.7158], ["Al", 0.1271, 0.5921, 0.6745], ["O", 0.4361, 0.8429, 0.639], ["Zn", 0.0399, 0.835, 0.3154], ["Al", 0.8182, 0.6647, 0.5543], ["Al", 0.7988, 0.8365, 0.2922], ["O", 0.0329, 0.4102, 0.6756], ["O", 0.9477, 0.1535, 0.6649], ["O", 0.7626, 0.6682, 0.7029], ["O", 0.8891, 0.2653, 0.419], ["O", 0.4512, 0.1285, 0.3224], ["O", 0.204, 0.6387, 0.3382], ["Al", 0.411, 0.0168, 0.7323], ["O", 0.6201, 0.138, 0.9116], ["O", 0.4218, 0.1522, 0.4066], ["Al", 0.5221, 0.8518, 0.4014], ["O", 0.1456, 0.3356, 0.5914], ["O", 0.9374, 0.8501, 0.5542], ["Al", 0.3188, 0.4334, 0.4481], ["Al", 0.7494, 0.2102, 0.3808], ["Zn", 0.1459, 0.1439, 0.3865], ["O", 0.196, 0.112, 0.3242], ["O", 0.3783, 0.54, 0.502], ["Al", 0.6287, 0.1276, 0.8513], ["Al", 0.0566, 0.7372, 0.8239], ["O", 0.4789, 0.619, 0.6048], ["Al", 0.7049, 0.0234, 0.7604], ["O", 0.2861, 0.9394, 0.6855], ["Al", 0.3022, 0.0748, 0.2864], ["O", 0.1524, 0.0971, 0.5368], ["Al", 0.475, 0.5274, 0.5502], ["O", 0.2605, 0.9498, 0.7702], ["Al", 0.6664, 0.5554, 0.4692], ["Al", 0.2182, 0.5808, 0.7745], ["O", 0.6437, 0.6182, 0.5244], ["O", 0.196, 0.8683, 0.5891], ["O", 0.7889, 0.936, 0.7435], ["O", 0.8357, 0.6065, 0.4918], ["O", 0.189, 0.6258, 0.6168], ["O", 0.512, 0.4243, 0.7556], ["Al", 0.358, 0.9959, 0.372], ["O", 0.5982, 0.746, 0.3816], ["O", 0.358, 0.5398, 0.7816], ["O", 0.9822, 0.7798, 0.7729], ["O", 0.4661, 0.5491, 0.2096], ["Al", 0.4503, 0.7865, 0.6973], ["O", 0.8057, 0.2072, 0.3247], ["Al", 0.5073, 0.5785, 0.3477], ["O", 0.9264, 0.8285, 0.2556], ["O", 0.1622, 0.9087, 0.8575], ["Al", 0.7711, 0.5804, 0.8144], ["O", 0.7356, 0.613, 0.4085], ["O", 0.8261, 0.9007, 0.4468], ["O", 0.1378, 0.6779, 0.4993], ["O", 0.6991, 0.3467, 0.3786], ["O", 0.6705, 0.0298, 0.4082], ["O", 0.5272, 0.947, 0.7299], ["Al", 0.0967, 0.6829, 0.3734], ["O", 0.9034, 0.6338, 0.8557], ["O", 0.5137, 0.428, 0.6601], ["Al", 0.8487, 0.8186, 0.743], ["O", 0.9469, 0.5927, 0.57], ["O", 0.6511, 0.0144, 0.8177], ["O", 0.3346, 0.7321, 0.546], ["Al", 0.0654, 0.0936, 0.6791], ["O", 0.132, 0.2286, 0.7254], ["Al", 0.521, 0.2789, 0.3603], ["Al", 0.3947, 0.2275, 0.4589], ["O", 0.8754, 0.837, 0.3462], ["O", 0.1676, 0.6746, 0.8097], ["Al", 0.119, 0.8549, 0.7231], ["O", 0.1141, 0.3215, 0.3217], ["O", 0.434, 0.8921, 0.3545], ["O", 0.9467, 0.6323, 0.3356], ["Zn", 0.9576, 0.994, 0.5072], ["Al", 0.291, 0.0476, 0.8223], ["O", 0.9548, 0.0938, 0.3792], ["O", 0.6708, 0.3676, 0.5598], ["Al", 0.2277, 0.4912, 0.3433], ["O", 0.7007, 0.6811, 0.7896], ["Al", 0.9961, 0.2954, 0.6234], ["Zn", 0.6829, 0.4327, 0.6226], ["O", 0.9121, 0.4034, 0.5007], ["Al", 0.4709, 0.6514, 0.2564], ["Al", 0.6047, 0.6153, 0.653], ["O", 0.0325, 0.6725, 0.6963], ["O", 0.3258, 0.2067, 0.2451], ["O", 0.4534, 0.1241, 0.6083], ["O", 0.4364, 0.1583, 0.5049], ["O", 0.0572, 0.4146, 0.7686], ["O", 0.3937, 0.7637, 0.4426], ["O", 0.4773, 0.1367, 0.8318], ["O", 0.6244, 0.6993, 0.2915], ["O", 0.7329, 0.6299, 0.6108], ["Al", 0.8779, 0.364, 0.7814], ["Al", 0.5359, 0.5996, 0.7588], ["Al", 0.3281, 0.7994, 0.3031], ["Al", 0.8248, 0.5329, 0.3799], ["O", 0.8248, 0.4914, 0.7696], ["O", 0.5005, 0.2005, 0.74], ["Al", 0.5608, 0.3548, 0.7051], ["O", 0.2446, 0.2427, 0.4414], ["O", 0.348, 0.503, 0.3881], ["O", 0.976, 0.5694, 0.4164], ["O", 0.8231, 0.2091, 0.747], ["O", 0.0164, 0.9305, 0.7046], ["Al", 0.9941, 0.2731, 0.7176], ["O", 0.8604, 0.289, 0.5936], ["Al", 0.2937, 0.651, 0.488], ["Al", 0.1451, 0.6967, 0.5636], ["Zn", 0.2677, 0.3336, 0.771], ["O", 0.4998, 0.4157, 0.4534], ["Al", 0.8502, 0.5716, 0.7109], ["Al", 0.4898, 0.2331, 0.5592], ["O", 0.2363, 0.8914, 0.2855], ["Al", 0.4906, 0.2873, 0.7979], ["Al", 0.22, 0.2358, 0.5791], ["O", 0.1654, 0.459, 0.4576], ["Al", 0.9704, 0.5741, 0.4784], ["Zn", 0.2957, 0.3159, 0.298], ["Al", 0.7759, 0.7913, 0.3976], ["H", 0.9065, 0.7513, 0.235], ["H", 0.4395, 0.5602, 0.1783], ["H", 0.3961, 0.2578, 0.2214], ["H", 0.7673, 0.0367, 0.2786], ["H", 0.6744, 0.1137, 0.9321], ["H", 0.1345, 0.9117, 0.8897], ["H", 0.8224, 0.3723, 0.8621], ["H", 0.6179, 0.3994, 0.8708]]}, "structure_after_r2scan": {"lattice_angstrom": [[10.97, 0.0, 0.0], [-5.485, 9.5, 0.0], [0.0, 0.0, 28.199]], "sites_fractional": [["W", 0.1561, 0.6958, 0.0634], ["S", 0.8225, 0.362, 0.0078], ["S", 0.8229, 0.3626, 0.1192], ["W", 0.3226, 0.029, 0.0635], ["S", 0.9894, 0.6956, 0.0078], ["S", 0.9892, 0.6952, 0.1192], ["W", 0.1552, 0.1949, 0.0632], ["S", 0.8228, 0.8624, 0.008], ["S", 0.8223, 0.8614, 0.1194], ["W", 0.3229, 0.5295, 0.0631], ["S", 0.9886, 0.1951, 0.0079], ["S", 0.9897, 0.1958, 0.1193], ["W", 0.4887, 0.8623, 0.0632], ["S", 0.1557, 0.529, 0.0077], ["S", 0.1564, 0.5292, 0.1191], ["W", 0.4897, 0.3624, 0.0635], ["S", 0.1556, 0.0282, 0.0077], ["S", 0.1557, 0.0288, 0.1191], ["W", 0.6558, 0.6956, 0.0634], ["S", 0.3227, 0.362, 0.0077], ["S", 0.3215, 0.3612, 0.1183], ["W", 0.8232, 0.0287, 0.0639], ["S", 0.4894, 0.6959, 0.0074], ["S", 0.4895, 0.6974, 0.1185], ["W", 0.6561, 0.196, 0.0637], ["S", 0.3223, 0.8626, 0.0076], ["S", 0.3227, 0.8624, 0.1191], ["W", 0.8225, 0.5288, 0.0634], ["S", 0.4895, 0.1957, 0.0079], ["S", 0.4891, 0.1957, 0.1193], ["W", 0.9891, 0.8619, 0.0636], ["S", 0.6559, 0.5288, 0.0077], ["S", 0.6563, 0.5292, 0.1191], ["W", 0.9893, 0.3622, 0.0635], ["S", 0.6572, 0.029, 0.0087], ["S", 0.6554, 0.0285, 0.1193], ["O", 0.9439, 0.1434, 0.4824], ["Al", 0.1067, 0.9562, 0.5764], ["O", 0.4062, 0.3373, 0.5623], ["O", 0.3694, 0.5242, 0.2995], ["Al", 0.9479, 0.1661, 0.3238], ["O", 0.4195, 0.7654, 0.2554], ["O", 0.8535, 0.0137, 0.2807], ["O", 0.5335, 0.6752, 0.6998], ["Al", 0.3735, 0.6886, 0.5985], ["O", 0.3069, 0.2077, 0.809], ["O", 0.5004, 0.4046, 0.3358], ["O", 0.7957, 0.2959, 0.8367], ["O", 0.1826, 0.859, 0.3774], ["Al", 0.8523, 0.0676, 0.4277], ["O", 0.6139, 0.4176, 0.8361], ["O", 0.155, 0.0884, 0.6235], ["Al", 0.9962, 0.3185, 0.4675], ["Al", 0.849, 0.3972, 0.5553], ["O", 0.7348, 0.401, 0.6829], ["Al", 0.3532, 0.9479, 0.6241], ["O", 0.2738, 0.6595, 0.7141], ["Al", 0.1292, 0.5871, 0.6726], ["O", 0.4375, 0.8374, 0.6372], ["Zn", 0.047, 0.8364, 0.3152], ["Al", 0.8204, 0.6591, 0.5518], ["Al", 0.8046, 0.8302, 0.2893], ["O", 0.0371, 0.4051, 0.6742], ["O", 0.9492, 0.1479, 0.6626], ["O", 0.7637, 0.662, 0.7007], ["O", 0.8921, 0.26, 0.4164], ["O", 0.455, 0.1222, 0.32], ["O", 0.2067, 0.6316, 0.3354], ["Al", 0.4112, 0.0103, 0.7303], ["O", 0.6161, 0.1367, 0.9106], ["O", 0.4249, 0.1456, 0.4039], ["Al", 0.5256, 0.8464, 0.3987], ["O", 0.1476, 0.3304, 0.5894], ["O", 0.9405, 0.844, 0.551], ["Al", 0.3206, 0.4269, 0.4459], ["Al", 0.7549, 0.2049, 0.3773], ["Zn", 0.151, 0.1375, 0.3839], ["O", 0.1977, 0.0997, 0.3216], ["O", 0.381, 0.5346, 0.4995], ["Al", 0.6287, 0.1235, 0.8505], ["Al", 0.0564, 0.7307, 0.8216], ["O", 0.4806, 0.613, 0.6022], ["Al", 0.7052, 0.0173, 0.7596], ["O", 0.287, 0.9332, 0.6832], ["Al", 0.3071, 0.0682, 0.2834], ["O", 0.155, 0.0924, 0.5346], ["Al", 0.4778, 0.522, 0.5476], ["O", 0.2606, 0.9443, 0.7678], ["Al", 0.6695, 0.5495, 0.4669], ["Al", 0.2196, 0.5758, 0.7727], ["O", 0.6465, 0.6127, 0.5219], ["O", 0.1981, 0.8631, 0.5866], ["O", 0.7895, 0.9297, 0.743], ["O", 0.8379, 0.5987, 0.4894], ["O", 0.1908, 0.6206, 0.6148], ["O", 0.5124, 0.418, 0.7533], ["Al", 0.3607, 0.9889, 0.3694], ["O", 0.5997, 0.7387, 0.3789], ["O", 0.3595, 0.5349, 0.7798], ["O", 0.9825, 0.7738, 0.7707], ["O", 0.4735, 0.5434, 0.2076], ["Al", 0.452, 0.781, 0.6955], ["O", 0.8138, 0.2033, 0.3214], ["Al", 0.5095, 0.5708, 0.3457], ["O", 0.9338, 0.8229, 0.2534], ["O", 0.1592, 0.9031, 0.8546], ["Al", 0.7711, 0.5736, 0.8122], ["O", 0.7379, 0.6064, 0.4059], ["O", 0.8295, 0.8948, 0.444], ["O", 0.1404, 0.672, 0.4969], ["O", 0.7032, 0.3404, 0.375], ["O", 0.6753, 0.0238, 0.4043], ["O", 0.5272, 0.94, 0.7291], ["Al", 0.0989, 0.6751, 0.3705], ["O", 0.9034, 0.6274, 0.8534], ["O", 0.5148, 0.4222, 0.6576], ["Al", 0.8488, 0.8122, 0.741], ["O", 0.9492, 0.5873, 0.5676], ["O", 0.6547, 0.0116, 0.8172], ["O", 0.3371, 0.727, 0.544], ["Al", 0.0668, 0.0881, 0.6769], ["O", 0.1325, 0.2219, 0.7236], ["Al", 0.5246, 0.2723, 0.3577], ["Al", 0.3981, 0.2211, 0.4565], ["O", 0.8775, 0.832, 0.3439], ["O", 0.1694, 0.6704, 0.8079], ["Al", 0.1191, 0.849, 0.7209], ["O", 0.121, 0.3142, 0.3188], ["O", 0.4362, 0.8846, 0.3518], ["O", 0.9498, 0.6279, 0.3329], ["Zn", 0.9616, 0.9872, 0.5035], ["Al", 0.2906, 0.0419, 0.82], ["O", 0.9606, 0.0896, 0.3767], ["O", 0.6725, 0.3611, 0.5574], ["Al", 0.231, 0.4846, 0.341], ["O", 0.7006, 0.6739, 0.7877], ["Al", 0.9992, 0.2914, 0.6218], ["Zn", 0.6834, 0.4272, 0.6201], ["O", 0.9152, 0.3972, 0.4987], ["Al", 0.4763, 0.6458, 0.2545], ["Al", 0.6064, 0.61, 0.6506], ["O", 0.0333, 0.6663, 0.6942], ["O", 0.3321, 0.2031, 0.243], ["O", 0.4543, 0.1185, 0.606], ["O", 0.4394, 0.15, 0.5022], ["O", 0.058, 0.4092, 0.7671], ["O", 0.3985, 0.7605, 0.4405], ["O", 0.4772, 0.1299, 0.8294], ["O", 0.6302, 0.6933, 0.2886], ["O", 0.7347, 0.6242, 0.6084], ["Al", 0.8787, 0.3575, 0.7799], ["Al", 0.5363, 0.593, 0.7567], ["Al", 0.3314, 0.7924, 0.3], ["Al", 0.8277, 0.5273, 0.377], ["O", 0.8255, 0.4849, 0.7675], ["O", 0.5009, 0.194, 0.7376], ["Al", 0.5607, 0.3481, 0.7028], ["O", 0.2478, 0.2361, 0.4391], ["O", 0.3506, 0.4954, 0.386], ["O", 0.9779, 0.5625, 0.4138], ["O", 0.8242, 0.2026, 0.7455], ["O", 0.0166, 0.9247, 0.7024], ["Al", 0.9949, 0.2664, 0.7158], ["O", 0.8631, 0.2884, 0.5934], ["Al", 0.2974, 0.6468, 0.4857], ["Al", 0.1475, 0.6913, 0.5612], ["Zn", 0.2679, 0.3283, 0.7691], ["O", 0.5036, 0.409, 0.4514], ["Al", 0.8506, 0.5648, 0.7086], ["Al", 0.4915, 0.2263, 0.5564], ["O", 0.2419, 0.8856, 0.2826], ["Al", 0.4907, 0.281, 0.7956], ["Al", 0.222, 0.2308, 0.5769], ["O", 0.1678, 0.4536, 0.4551], ["Al", 0.9733, 0.5675, 0.4758], ["Zn", 0.3017, 0.31, 0.2964], ["Al", 0.7774, 0.7847, 0.395], ["H", 0.9163, 0.7412, 0.2355], ["H", 0.3916, 0.5004, 0.1876], ["H", 0.4086, 0.2559, 0.2214], ["H", 0.7797, 0.0337, 0.2721], ["H", 0.6696, 0.1146, 0.9322], ["H", 0.124, 0.9085, 0.8853], ["H", 0.8236, 0.37, 0.86], ["H", 0.6177, 0.3909, 0.8683]]}, "definitions": "The barrier for holes is the channel's valence edge less the insulator's, and that for electrons is the insulator's conduction edge less the channel's. By our own rule, the glass's valence edge passes over one filled level for every 20 anions, which in oxides usually puts it 0.2 to 0.7 eV under the highest, and with nitrogen can put it further. Its conduction edge passes over up to as many empty levels that are spread over fewer than ten atoms.", "run_times": ["r²SCAN and HSE06 on the channel in our DFT code, 2 runs (3 to 12 atoms): 22 to 28 s each on 16 vCPUs (AMD EPYC, Intel Xeon).", "melt, quench and vibrations of the glass with PET-MAD, 6 runs (125 atoms): 2,875 to 2,987 s each on 4 vCPUs (AMD EPYC).", "r²SCAN relaxation of the glass in our DFT code, 6 runs (125 atoms): 141 to 419 s each on 16 vCPUs (AMD EPYC, Intel Xeon).", "levels of the glass in our DFT code, once with HSE06 and twice with dielectric-dependent PBE0, 6 runs (125 atoms): 167 to 326 s each on 16 vCPUs (AMD EPYC, Intel Xeon).", "melt and quench of the film with PET-MAD, 16 runs (149 atoms): 845 to 3,243 s each on 4 vCPUs (AMD EPYC, Intel Xeon).", "relaxation of the sheet on the film with PET-MAD and D3, 16 runs (185 atoms): 452 to 925 s each on 4 vCPUs (AMD EPYC).", "r²SCAN+rVV10 relaxation of the stack in our DFT code, 16 runs (185 atoms): 41 to 260 s each on 16 vCPUs (AMD EPYC, Intel Xeon)."]}